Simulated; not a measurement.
{"formula": "Tl2SrBr4", "space_group": "C2/m", "property": "spin–orbit splittings at the band edges", "method": {"name": "r²SCAN with spin–orbit coupling", "program": "dft", "known_error": "In our tests on 11 semiconductors with no atom heavier than tellurium, r²SCAN's split-off energies were typically 5% under the measured ones (in Carrier and Wei, arXiv:cond-mat/0403409), while its gaps are usually too narrow, and its spin splittings have had only one test against measurement (Sakano et al., arXiv:1205.3005)."}, "notes": ["The bands, and so the gap, were made self-consistent with spin–orbit coupling, with no atom moved.", "The crystal has an inversion, which with time reversal keeps every level twofold, so no band's spins are split.", "Coordinates of k are in the reciprocal axes of the conventional cell.", "The remaining notes are on the crystal's structure and ground state.", "Without spin–orbit coupling, the gap in r²SCAN+rVV10 of a halide of Tl or Pb is typically about 10% too narrow.", "With spin–orbit coupling a gap in r²SCAN+rVV10 is usually too narrow, so it needn't be nearer the real one than the gap without."], "caution": "The crystal's structure or ground state is in some doubt; see the notes after the results.", "values": {"r²SCAN_gap_without_the_coupling_eV": 3.56, "r²SCAN_gap_with_the_coupling_eV": 3.29, "valence_top_at": "near k = (0.97, 0.3, −0.02)", "conduction_bottom_at": "near k = (1, 0, −0.08)", "valence_spin_splitting_meV": 0, "valence_spin_splitting_coefficient_α_eV_Å": 0, "conduction_spin_splitting_meV": 0, "conduction_spin_splitting_coefficient_α_eV_Å": 0}, "structure": {"cell": {"a": 12.739, "b": 4.573, "c": 9.113, "beta": 117.08}, "sites": [["Tl", "4i", 0.3488, 0, 0.3424], ["Sr", "2a", 0, 0, 0], ["Br", "4i", 0.0832, 0, 0.3672], ["Br", "4i", 0.3273, 0, 0.9258]], "relaxed_in": "r²SCAN+rVV10", "starting_structure": "a calculated one from the Alexandria database"}, "ground_state": {"method": "r²SCAN+rVV10", "program": "dft", "energy_above_hull_meV_per_atom": 49, "magnetic_order": "none"}, "notes_on_the_results": {"notes": ["Without the coupling, neither edge is a threefold level that lies clear of the other bands, so no split-off energy is given.", "The remaining notes are on the crystal's structure and ground state.", "The crystal's relaxation moved far from the starting structure."]}, "run_times": {"this_property": ["r²SCAN single point, 2 runs (7 atoms): 5 s (45 k-points) and 13 s (180 k-points) on 4 vCPUs (Intel Xeon).", "r²SCAN single point with band energies, 2 runs (7 atoms, 45 k-points): 4 s (bands at 24 k-points) and 10 s (bands at 91 k-points) on 4 vCPUs (AMD EPYC).", "r²SCAN+SOC single point with band energies (7 atoms, 45 k-points, with a search for the band edges over many further k-points): 8 s on 16 vCPUs (AMD EPYC).", "Together these used 4.3 vCPU-minutes."]}}